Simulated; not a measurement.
{"formula": "PdPtGe", "space_group": "P-62m", "property": "band gap", "method": {"name": "HSE06, without phonons or spin–orbit coupling", "program": "dft", "known_error": "In our tests HSE06 closed several narrow gaps, of up to 0.3 eV, and an optical one of 0.75 eV. A zero can also be false where the real crystal has a lower symmetry."}, "caution": "The crystal's structure or ground state is in some doubt; see the notes after the results.", "values": {"band_gap_eV": 0.0, "band_gap_with_spin_orbit_eV": null}, "structure": {"cell": {"a": 6.587, "c": 3.673}, "sites": [["Pd", "3f", 0.3957, 0, 0], ["Pt", "3g", 0.7332, 0, 0.5], ["Ge", "1a", 0, 0, 0], ["Ge", "2d", "1/3", "2/3", 0.5]], "relaxed_in": "r²SCAN", "starting_structure": "a calculated one from the Alexandria database"}, "ground_state": {"method": "r²SCAN", "program": "dft", "energy_above_hull_meV_per_atom": 0, "band_gap_eV": 0.0, "band_gap_with_spin_orbit_eV": 0.0, "magnetic_order": "none"}, "notes_on_the_results": {"notes": ["HSE06 with spin–orbit coupling wasn't run, since so plain a metal would have no gap with it either.", "The remaining notes are on the crystal's structure and ground state.", "Learned potentials relaxed some other structures of this formula and put them higher, and DFT didn't calculate them, so one may still be lower."]}, "run_times": {"this_property": ["HSE06 single point with band energies (9 atoms, 128 k-points, bands at 4 k-points): 43 s on 16 vCPUs (AMD EPYC)."]}}